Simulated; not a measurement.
{"formula": "Hf6RuAs2", "space_group": "P-62m", "property": "orbital make-up of the electronic states", "method": {"name": "r²SCAN, with Löwdin's projections of the states", "program": "our DFT code", "known_error": "In our tests on 61 crystals, our DFT code and VASP agreed within 0.05 eV on a centre and 1 point on a share nine times in ten, but another choice of orbitals often changes a share by 10 to 60% of itself, and typically moves a centre by 0.1 eV, or by 0.3 for an early metal's d and 0.7 for a metal's p."}, "notes": ["Our DFT code projects the states on free atoms' orbitals, made orthogonal by Löwdin's method, and our own script averages over energy, so counts and shares are approximate.", "A shell's centre is the mean energy of the middle 80% of its filled states, over all its element's atoms, and its marks are the means around their 10% and 90% points. Its count includes its share of the bonds, so a formally empty shell has one too.", "Energies are from the Fermi level, and states are counted down to −12 eV, or −17 for Hf 5d, As 4s and As 4p. A shell may have gaps between its marks, so its centre is a mean and needn't be a level. Weight in a distant band can pull a mark far out, and the centre too.", "Densities of states are of both spins, and are converged to about 5%, except beside narrow peaks and in dips. Those at the Fermi level are averaged over about 0.1 eV, so beside a steep edge they take in its tail.", "The rest of the states lies in shells that aren't named, such as most elements' outer s, or in no orbital, as between the atoms. Most metals' empty p shells aren't projected on, so their neighbours' counts and shares take in part of that weight.", "These states are calculated without spin–orbit coupling, which would split Hf 5d."], "values": {"filled_shells": {"Hf 5d": {"electrons_per_atom": 3.1, "centre_eV": -2.14, "lower_mark_eV": -5.5, "upper_mark_eV": -0.3}, "Ru 4d": {"electrons_per_atom": 7.3, "centre_eV": -2.87, "lower_mark_eV": -3.9, "upper_mark_eV": -1.1}, "As 4s": {"electrons_per_atom": 1.5, "centre_eV": -12.0, "lower_mark_eV": -12.7, "upper_mark_eV": -9.1}, "As 4p": {"electrons_per_atom": 3.7, "centre_eV": -4.15, "lower_mark_eV": -5.9, "upper_mark_eV": -1.9}}, "states_at_the_fermi_level_per_eV_per_atom": 0.73, "mean_states_per_eV_per_atom_in_ranges_from_the_fermi_level": {"−1.5 to 0 eV": 0.83, "−0.3 to 0 eV": 0.79, "0 to 0.3 eV": 0.58, "0 to 1.5 eV": 0.54}, "shares_at_the_fermi_level_percent": {"Hf 5d": 76, "Ru 4d": 10, "As 4p": 2, "the rest": 11}, "states_at_the_fermi_level_per_eV_per_atom_of_its_element": {"Hf 5d": 0.84, "Ru 4d": 0.66, "As 4s": 0.011, "As 4p": 0.07}}, "structure": {"cell": {"a": 7.52, "c": 3.532}, "sites": [["Hf", "3f", 0.4101, 0, 0], ["Hf", "3g", 0.7443, 0, 0.5], ["Ru", "1a", 0, 0, 0], ["As", "2d", "1/3", "2/3", 0.5]], "relaxed_in": "r²SCAN", "starting_structure": "a calculated one from the Alexandria database"}, "ground_state": {"method": "r²SCAN", "program": "our DFT code", "energy_above_hull_meV_per_atom": 86, "magnetic_order": "none"}, "notes_on_the_results": {"notes": ["Within 1.5 eV of the Fermi level the density of states, per eV and atom and averaged over about 0.1 eV, is highest (1.05) at −1.35 eV. It stays above half of that from −1.78 to +0.23 eV, which reaches beyond those 1.5 eV. Within 1.5 eV of the Fermi level it is lowest (0.40) at +1.00 eV."]}, "run_times": {"this_property": ["Our DFT code, r²SCAN single point with density of states (9 atoms, 360 k-points, 1,900-point k-mesh for the density of states): 62 s on 16 vCPUs (AMD EPYC)."]}}